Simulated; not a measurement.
{"formula": "Ca3MgAg4", "space_group": "P4/mmm", "property": "optical response and colour of a metal", "method": {"name": "r²SCAN", "program": "dft", "known_error": "In our tests on 21 metals, its reflectance near 633 nm missed the measured one by 4 percentage points in the median, but by 19 to 28 in copper, TiN and AuAl₂, and in an earlier test by 38 in VN."}, "notes": ["The spectrum is that of independent particles, without local fields or spin–orbit coupling. The free electrons' damping isn't calculated, but taken as 0.1 eV. The transitions between bands are smeared by 0.1 eV, and their lifetimes, which would smooth peaks and dips, are left out.", "A reflectance is a flat surface's at normal incidence, and the colour is that of its mirror reflection in daylight. They and ε are means over polarisations. The film is free-standing and has that mean ε, and the sunlight is AM1.5G. The sphere is far smaller than the wavelength, and a value for a range is a mean over photon energy.", "r²SCAN puts the filled d bands of Ag too high, so any transitions from them begin too low, in a true metal by some tenths of an eV.", "The lowest plasmon is taken as the first energy at which ε₁ rises through zero with an ε₂ under 2, or under 5 if that zero is sharp. The strongest peak of energy loss can lie far higher."], "structure": {"cell": {"a": 5.108, "c": 7.161}, "sites": [["Ca", "1a", 0, 0, 0], ["Ca", "1b", 0, 0, 0.5], ["Ca", "1c", 0.5, 0.5, 0], ["Mg", "1d", 0.5, 0.5, 0.5], ["Ag", "4i", 0, 0.5, 0.2703]], "relaxed_in": "r²SCAN", "starting_structure": "a calculated one from the Alexandria database"}, "values": {"unscreened_plasma_energy_of_free_electrons_eV": 5.36, "polarisation_of_plasmon_and_onset": "none, as they are those of the mean ε", "lowest_plasmon_eV": 7.9, "interband_onset_eV": null, "reflectance_percent": {"450 nm": 72, "550 nm": 78, "633 nm": 80, "650 nm": 81}, "permittivity_at_633_nm": {"ε1": -13, "ε2": 6.5}, "interband_ε2": {"0.5 eV": 85, "0.75 eV": 37, "1 eV": 19, "1.25 eV": 16, "1.5 eV": 12, "2 eV": 5.9, "3 eV": 2.2, "5 eV": 3.1}, "plasmonic_quality_−ε1/ε2_at_633_nm": 2.1, "colour_CIELAB": {"L*": 91, "a*": -1, "b*": 5, "C*": 5}, "sunlight_absorbed_by_an_opaque_piece_percent": 21, "daylight_through_a_10_nm_film_percent": 49, "width_of_hyperbolic_range_eV": 0.0, "absorption_of_a_small_sphere_in_water_um2_per_um3": {"400 to 700 nm": 50, "700 to 1350 nm": 3.3}, "mean_interband_ε2_from_800_to_2500_nm": 28}, "ground_state": {"method": "r²SCAN", "program": "dft", "energy_above_hull_meV_per_atom": 44, "magnetic_order": "none"}, "notes_on_the_results": {"notes": ["The free electrons' plasma energy is 5.36 eV (5.3 across c and 5.4 along c). The mean ε₁ first rises through zero at 4.27 eV, but with an ε₂ of 2.6 that is too damped to count as a plasmon. With such a loss a zero counts only if its width is under a fifth of its energy, and this one's width is 1.34 eV. The lowest zero that is sharp, or has little loss, is the plasmon at 7.90 eV. By axis, the lowest plasmons are: 7.77 eV (a zero at 4.29 eV is too damped) across c and none under 8 eV (a zero at 4.24 eV is too damped) along c.", "Up to 8 eV, the mean ε₂ of the transitions between bands has local peaks of 3.2 at 3.6 eV and 3.7 at 5.6 eV. It is already over 1 at 0.3 eV, the lowest energy that is looked at, so no onset is given. A clear window, in which it stays under 1 just above the plasmon, is looked for only where the plasmon lies under 5 eV.", "Between 0.5 and 5 eV, a small sphere of it in water absorbs with its most prominent peak at 3.01 eV, where its cross-section for each volume is 138 μm² per μm³ and ε is −3.8 + 2.0i for the polarisation that absorbs most. The sphere's plasmon needs ε₁ near −3.5 and a small ε₂.", "From 7.78 eV to 8 eV, the highest that is looked at, ε₁ is negative for one polarisation and positive for another, and that is the widest of several such stretches. But to count as hyperbolic it has to be larger in size than ε₂ in both, and no such range is 0.05 eV wide. Within that stretch it comes nearest at 7.96 eV, where ε is 0.21 + 1.9i across c and −0.20 + 1.7i along c."]}, "run_times": {"this_property": ["r²SCAN single point with independent-particle optics (8 atoms, 300 k-points, 75-point k-mesh for the optics, 128 bands, k·p interpolation between the k-points): 43 s on 4 vCPUs (AMD EPYC)."]}}